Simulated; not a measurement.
{"formula": "Mn2Co3Ge", "space_group": "P-3m1", "property": "relaxed structure and formation energy", "method": {"name": "r²SCAN", "program": "dft", "known_error": "On magnetic metals in our tests, it missed measured formation enthalpies by 0.08 eV per atom and volumes by 2% on average. Its competing phases and elements may have used one too. Put on one zero, their energies agreed within 0.13 meV per atom in nine of ten, but about one magnetic run in fifty ended in another state."}, "notes": ["A learned potential took the relaxation's first steps, and DFT finished it. No distortion of lower symmetry was looked for, except any that an order of spins or orbitals brings, so the crystal may be unstable against one.", "The hull is built from a list of measured and predicted phases of these elements, in the same method. Most of those were relaxed by a learned potential and then loosely by DFT, which in a few left the potential's cell as it was.", "In our tests the cohesive energies of 22 transition metals missed by 0.4 eV per atom on average, and a compound carries its elements' errors in proportion.", "The states at the Fermi level are averaged over about 0.1 eV.", "A label such as Mn1 counts that element's sites, in the structure's order.", "The formation energy is relative to antiferromagnetic δ-Mn (lower in r²SCAN than its usual form), ferromagnetic fcc Co (lower in r²SCAN than its usual form) and diamond Ge.", "r²SCAN puts the magnetic metals Cr, Fe and Co too low in energy beside many of their compounds, so one that has been made can seem unstable, most of all where that element is among its competing phases. In our tests, the formation energies of CoSb, Co₂P, Zr₂Co, HfCo₂, FeGe, FeSi and Cr₃Si lay about 0.1 to 0.2 eV per atom above measured ones, but those of Pt's alloys with Cr or Fe (CrPt₃, FePt, FePt₃ and Fe₃Pt) lay about as far below.", "r²SCAN can give a metal moments that are too large, or that the real one lacks, and can choose the wrong order.", "r²SCAN's large moments on Mn made several metals' volumes over 5% too large in our tests."], "values": {"formation_energy_eV_per_atom": -0.226, "energy_above_hull_meV_per_atom": 19, "cohesive_energy_eV_per_atom": 4.31, "band_gap_eV": 0.0, "states_at_fermi_level_per_eV_per_atom": 0.45, "unenhanced_sommerfeld_coefficient_mJ_per_K2_per_mol_of_atoms": 1.07, "density_g_per_cm3": 8.66, "volume_Å3_per_atom": 11.48, "magnetic_order": "ferromagnetic", "kind_of_order_is_decided_in_this_method": true, "net_moment_μB_per_formula_unit": 9.02, "dimensions_of_bonding": 3, "is_polar": false, "nearest_neighbours_Å": {"Co–Ge": 2.45, "Mn–Co": 2.45}, "neighbours": {"Mn1": "8 Co (6 at 2.46 and 2 at 2.47 Å) and 6 Mn at 2.84 Å", "Mn2": "8 Co (2 at 2.45 and 6 at 2.46 Å) and 6 Ge at 2.85 Å", "Mn3": "8 Co (4 at 2.46, 3 at 2.47 and 1 at 2.48 Å), 3 Mn at 2.84 Å and 3 Ge at 2.84 Å", "Co1": "5 Mn (1 at 2.45 and 4 at 2.47 Å), 3 Ge at 2.46 Å and 6 Co (3 at 2.84 and 3 at 2.85 Å)", "Co2": "4 Ge (1 at 2.45 and 3 at 2.47 Å), 4 Mn (3 at 2.46 and 1 at 2.48 Å) and 6 Co (3 at 2.83 and 3 at 2.84 Å)", "Co3": "1 Ge at 2.46 Å, 7 Mn at 2.46 Å and 6 Co at 2.85 Å", "Ge": "8 Co (1 at 2.45, 4 at 2.46 and 3 at 2.47 Å) and 6 Mn (3 at 2.84 and 3 at 2.85 Å)"}, "lowest_mixture_of_other_formulas": [{"formula": "Co2MnGe", "space_group": "Fm-3m", "share_of_atoms": 0.667, "formation_energy_eV_per_atom": -0.272, "structure_is_from": "the Materials Project"}, {"formula": "MnCo2", "space_group": "Cmmm", "share_of_atoms": 0.167, "formation_energy_eV_per_atom": -0.151, "structure_is_from": "our own calculations"}, {"formula": "Mn2Co", "space_group": "I4/mmm", "share_of_atoms": 0.167, "formation_energy_eV_per_atom": -0.227, "structure_is_from": "our own calculations"}], "energy_above_that_mixture_meV_per_atom": 19}, "structure": {"cell": {"a": 4.018, "c": 9.855}, "sites": [["Mn", "1a", 0, 0, 0], ["Mn", "1b", 0, 0, 0.5], ["Mn", "2d", "1/3", "2/3", 0.1659], ["Co", "2c", 0, 0, 0.2511], ["Co", "2d", "1/3", "2/3", 0.418], ["Co", "2d", "1/3", "2/3", 0.9163], ["Ge", "2d", "1/3", "2/3", 0.6671]], "relaxed_in": "r²SCAN", "before_relaxation": {"source": "a guess, made by putting other elements into another crystal's structure, and relaxing or resizing it with learned potentials", "space_group": "P-3m1", "cell": {"a": 4.019, "c": 9.871}, "sites": [["Mn", "1a", 0, 0, 0], ["Mn", "1b", 0, 0, 0.5], ["Mn", "2d", "1/3", "2/3", 0.1654], ["Co", "2c", 0, 0, 0.251], ["Co", "2d", "1/3", "2/3", 0.4177], ["Co", "2d", "1/3", "2/3", 0.916], ["Ge", "2d", "1/3", "2/3", 0.6669]]}}, "notes_on_the_results": {"notes": ["Another structure of this formula, one from Alexandria in space group Cmmm, lies 40 meV per atom above the crystal.", "The relaxed crystal is itself among the listed phases, one built by analogy with a form of Fe₂Co₃Ge."]}, "run_times": {"relaxation_and_ground_state": ["The learned potential PET-OMat, first guess at the structure, which DFT may not use (12 atoms): 12 s on 4 vCPUs (AMD EPYC).", "r²SCAN single point, 9 runs (12 atoms, spin-polarised): from 12 s (72 k-points) to 31 s (400 k-points, light settings) on 4 vCPUs (AMD EPYC), summing to 3.7 min.", "r²SCAN single point, 14 runs (spin-polarised): from 11 s (12 atoms, 576 k-points, light settings) to 72 s (24 atoms, 200 k-points, light settings) on 16 vCPUs (AMD EPYC), summing to 7.2 min.", "r²SCAN relaxation, 5 runs (spin-polarised): from 13 s (12 atoms, 243 k-points, 5 steps) to 1.8 min (24 atoms, 144 k-points, 7 steps) on 16 vCPUs (AMD EPYC), summing to 3.1 min.", "r²SCAN single point, with its SCF unconverged, 14 runs (12 atoms, 400 k-points, spin-polarised, light settings): 3.4 to 5.0 min each on 4 vCPUs (AMD EPYC), summing to 57 min.", "r²SCAN single point, with its SCF unconverged, 8 runs (24 atoms, 200 k-points, spin-polarised, light settings): 5.8 to 7.3 min each on 16 vCPUs (AMD EPYC), summing to 52 min.", "r²SCAN single point, 18 runs (spin-polarised, light settings): from 69 s (12 atoms, 400 k-points) to 6.4 min (24 atoms, 200 k-points) on 16 vCPUs, summing to 37 min.", "r²SCAN single point, 6 runs (12 atoms, 400 k-points, spin-polarised, light settings): 59 s to 1.9 min each on 4 vCPUs (AMD EPYC), summing to 8.0 min.", "r²SCAN single point, 9 runs (24 atoms, 200 k-points, spin-polarised, light settings): 7.6 to 17 min each on 32 vCPUs (Intel Xeon), summing to 90 min.", "r²SCAN single point with band energies, 2 runs (12 atoms, 576 k-points, spin-polarised): 14 s (bands at 20 k-points) and 34 s (bands at 206 k-points) on 16 vCPUs (AMD EPYC).", "Together these used 80 vCPU-hours."]}}